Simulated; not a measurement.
{"formula": "FeTa2S6", "space_group": "Cm", "property": "refractive index and optical absorption", "method": {"name": "r²SCAN+rVV10 by independent particles, moved to HSE06's gap, without excitons, local fields, phonons or spin–orbit coupling", "program": "dft", "known_error": "In our tests on 54 crystals with direct gaps over 1.2 eV, it missed the refractive index measured below the gap by 3% on average, while Abbe numbers were about a quarter too high, and absorption near the edge was often only half the measured."}, "notes": ["Local fields would lower the index and the absorption most for light polarised perpendicular to its layers. In our tests on four layered semiconductors, that index less the one within the layers was 0.2 to 0.6 too high, so a large birefringence may be half the real one, and a small one many times too small or of the wrong sign.", "The onsets share the error of HSE06's gap. In our tests on eight compounds of Cr, Fe, Co or Ni without moments, HSE06's gap was always wider than the measured one, by 0.5 to 2.3 eV, about as much as it lay above plain r²SCAN's.", "The remaining notes are on the crystal's structure and ground state.", "The gap in r²SCAN+rVV10 is typically 20 to 30% too narrow, by our tests."], "caution": "Some of these results are doubtful; see the notes after them.", "values": {"refractive_index_at_long_wavelengths": 3.31, "electronic_permittivity": 11.0, "refractive_index_at_589_nm": 4.24, "refractive_index_at_589_nm_by_polarisation": {"perpendicular to the ab plane": 3.3, "along b": 4.61, "along a": 4.67}, "birefringence_at_long_wavelengths": 0.626, "birefringence_at_589_nm": 1.362, "abbe_number": null, "onset_of_direct_absorption_at_1_per_μm_eV": 2.16, "onset_above_band_gap_eV": 0.28, "onset_of_direct_absorption_at_10_per_μm_eV": 2.39, "direct_absorption_at_589_nm_per_μm": 0.32, "efficiency_of_an_ideal_solar_cell_0.5_μm_thick_by_direct_absorption_percent": 16.5}, "structure": {"cell": {"a": 5.59, "b": 9.678, "c": 6.384, "beta": 106.78}, "sites": [["Fe", "2a", 0, 0, 0], ["Ta", "4b", -0.0003, 0.3333, 0.0004], ["S", "2a", 0.6031, 0, 0.7535], ["S", "2a", 0.7646, 0, 0.2456], ["S", "4b", 0.0765, 0.1582, 0.754], ["S", "4b", 0.2392, 0.1582, 0.2468]], "relaxed_in": "r²SCAN+rVV10", "starting_structure": "a calculated one, made by putting other elements into a structure from the Materials Project or the Crystallography Open Database and relaxing it with the learned potential PET-OMat"}, "ground_state": {"method": "r²SCAN+rVV10", "program": "dft", "energy_above_hull_meV_per_atom": 42, "magnetic_order": "none"}, "notes_on_the_results": {"notes": ["Every transition is moved up by 0.62 eV, which makes the least direct gap 2.09 eV, as in HSE06. The band gap in HSE06 is 1.88 eV, and without phonons nothing is absorbed between the two.", "The transition across r²SCAN+rVV10's least direct gap, at Γ, is weak: its Kane energy 2|p|²/m is 0.60 eV, as a mean over polarisations. The first transition at that point whose mean Kane energy is 1 eV or more lies 0.42 eV higher.", "Some polarisation reaches 1 per μm at 2.11 eV, and at 2.37 eV all of them do, a spread of 0.25 eV. The first polarisation lies at 8° from a and the last perpendicular to the ab plane, 84° apart.", "Up to 9 eV, the mean ε₂, smoothed, has peaks of 25 at 2.7 eV, 10 at 4.2 eV and 11 at 6.3 eV.", "Light of 589 nm lies above the direct gap, so the index there is the real part of a complex one, which we haven't tested and which can change fast with the wavelength. The mean index rises by 1.7874 from 656 to 486 nm, for an Abbe number of 1.8, which doesn't count, since the crystal absorbs at or near those wavelengths.", "Sunlight (AM1.5G) offers 17.5 mA/cm² above the band gap of 1.88 eV, of which a film 500 nm thick on a mirror, with no reflection at its front, absorbs 11.4 by direct transitions. With only the radiative loss of a perfect absorber with that gap, a film's efficiency would be 16.5%.", "Spin–orbit coupling, which is left out, narrows the least direct gap by 0.08 eV, and may move the onsets by as much.", "If this gap lies between the filled and the empty d levels of Fe, HSE06 may overstate it, since in pyrite it sets such levels over 1 eV farther apart than GW does (Zhang and Jiang, 2021, Front. Chem. 9, 747972). The onsets would then be too high, and the index too low."]}, "run_times": {"this_property": ["HSE06 single point with band energies (9 atoms, 100 k-points, bands at 9 k-points): 25 s on 16 vCPUs (AMD EPYC).", "r²SCAN+rVV10 single point with independent-particle optics, 2 runs (9 atoms, 100 k-points): 36 s (1 k-point for the optics, 28 empty bands) and 7.6 min (49 empty bands) on 4 vCPUs (AMD EPYC).", "Together these used 39 vCPU-minutes."]}}